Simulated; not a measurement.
{"formula": "YBiRu2O7", "space_group": "Imma", "property": "magnetic ordering temperature, exchange couplings and magnons", "method": {"name": "r²SCAN linear response, with a classical Monte Carlo", "program": "The DFT code and UppASD 6.0.2", "known_error": "On insulators it came within a fifth of the measured ordering temperature for 10 of 16 in our first test, but within a quarter for only 3 of 11 in a second, where it gave 0.5 to 5 times the measured one."}, "notes": ["These values belong to the calculated collinear order, which may well not be the real one, and another order would have others.", "The spins are turned slightly, with all the electrons free to relax, and the energy is mapped on E = −Σ J e·e over pairs of unit vectors, so a positive J favours parallel spins.", "The response is on a k-mesh of 64 points, with 452 empty bands and a smearing of 0.05 eV.", "The model leaves out anisotropy, which can hold a collinear order against a small gain.", "The Curie–Weiss temperature is much rougher than an ordering temperature, and can have the wrong sign where couplings compete.", "A coupling's neighbours are the number of such pairs that an atom of its first site has, on average.", "With the same couplings, quantum spins S would have mean-field and Curie–Weiss temperatures (S + 1)/S times as large as these classical ones.", "An element's sites are numbered as they come in the structure.", "The values leave out spin–orbit coupling.", "The remaining notes are on the crystal's structure and ground state.", "The ground state's band edges weren't searched for again with spin–orbit coupling, so its gap with that may be too wide. The ground state's two gaps alone don't show whether spin–orbit coupling has inverted the bands.", "The magnetic orders were compared without spin–orbit coupling, which is strong on Ru, and can change which is lowest.", "r²SCAN can choose the wrong magnetic order, or give one to a crystal that really has none."], "caution": "Some of these results are doubtful; see the notes after them.", "values": {"neel_temperature_K": null, "mean_field_temperature_K": null, "curie_weiss_temperature_K": -469, "model_keeps_the_order": false, "magnon_bandwidth_meV": null, "mean_spins_with_what_they_induce_μB": {"Ru1": 1.71, "Ru2": 1.75}, "chief_couplings": [{"pair": "Ru2–Ru2", "distance_Å": 3.61, "neighbours": 2, "spins": "opposed", "J_meV": -21.2}, {"pair": "Ru2–Ru2", "distance_Å": 7.27, "neighbours": 2, "spins": "parallel", "J_meV": -3.0}, {"pair": "Ru1–Ru2", "distance_Å": 3.62, "neighbours": 2, "spins": "opposed", "J_meV": -30.9}, {"pair": "Ru1–Ru2", "distance_Å": 3.62, "neighbours": 2, "spins": "parallel", "J_meV": -10.5}, {"pair": "Ru1–Ru2", "distance_Å": 6.29, "neighbours": 2, "spins": "opposed", "J_meV": 1.4}, {"pair": "Ru1–Ru2", "distance_Å": 6.29, "neighbours": 2, "spins": "parallel", "J_meV": 0.7}, {"pair": "Ru1–Ru1", "distance_Å": 3.63, "neighbours": 2, "spins": "opposed", "J_meV": -19.3}, {"pair": "Ru1–Ru1", "distance_Å": 6.27, "neighbours": 2, "spins": "parallel", "J_meV": 2.7}, {"pair": "Ru1–Ru1", "distance_Å": 6.27, "neighbours": 2, "spins": "parallel", "J_meV": 1.3}, {"pair": "Ru1–Ru1", "distance_Å": 7.25, "neighbours": 4, "spins": "opposed", "J_meV": -3.2}, {"pair": "Ru1–Ru1", "distance_Å": 7.25, "neighbours": 4, "spins": "opposed", "J_meV": 2.0}]}, "structure": {"cell": {"a": 7.214, "b": 7.27, "c": 10.26}, "sites": [["Y", "4a", 0, 0, 0], ["Bi", "4c", 0.25, 0.25, 0.25], ["Ru", "4b", 0, 0, 0.5], ["Ru", "4d", 0.25, 0.25, 0.75], ["O", "4e", 0, 0.25, 0.1168], ["O", "4e", 0, 0.25, 0.4214], ["O", "4e", 0, 0.25, 0.8336], ["O", "16j", 0.2101, 0.0437, 0.6234]], "relaxed_in": "r²SCAN", "starting_structure": "a calculated one from the Materials Project"}, "ground_state": {"method": "r²SCAN", "program": "dft", "energy_above_hull_meV_per_atom": 7, "magnetic_order": "antiferromagnetic"}, "notes_on_the_results": {"notes": ["In this calculation it is an insulator. That is judged on a k-mesh, between whose points so narrow a gap may close.", "All of one atom's couplings add up to: Ru1 +95.0, Ru2 +75.9 meV. In such a sum each counts as positive where it favours this order. The model fades them out between 7 and 14 Å, and each sum is of the faded ones, though the chief couplings are given whole. Pairs that the crystal's symmetry relates have different couplings in this order, which no Heisenberg model on a rigid lattice would give. One cause may be that the order strains the cell, so that the pairs' lengths differ from those listed by up to 0.02 Å. The couplings are therefore averaged for all but the magnons, and then add up to: Ru1 +55.4, Ru2 +36.3 meV. In the model, parallel spins lie 83 meV per spin above this order, with the structure held.", "Cooled in UppASD, the model ends in a spiral or canted state, 4.7 meV per spin below this order. That gain is 17.0% of the cooled state's energy. In that state the Ru2–Ru2 pairs at 3.61 Å that are opposed in this order have a mean cosine of +0.13, and the Ru1–Ru2 pairs at 3.62 Å that are parallel in this order have a mean cosine of −0.53.", "In a classical Monte Carlo (UppASD) the cooled state orders at 70 K, against 220 K in mean field. Since that state isn't the collinear order that was calculated, neither of its temperatures is given as a value. Couplings from small turns may not hold so far from the calculated order, so they suggest only that turning some spins would lower it.", "The remaining notes are on the crystal's structure and ground state.", "One compound that might be among its lowest competing phases, Bi₁₅Ru₁₆O₅₅ (from the Materials Project, space group Cm, with 172 atoms in its primitive cell), went uncalculated, so the energy above the hull may be too low.", "In its magnetic order, a distortion shifts atoms by up to 0.09 Å, which is averaged out in the structure that is given.", "Without a U, the gap in r²SCAN of a compound with moments on an open d shell can be several times too narrow."]}, "run_times": {"this_property": ["r²SCAN single point (44 atoms, 36 k-points, spin-polarised, light settings): 22 s on 16 vCPUs (AMD EPYC).", "r²SCAN single point with exchange couplings (44 atoms, 64 k-points, spin-polarised): 30 min on 32 vCPUs (AMD EPYC).", "UppASD, classical Heisenberg Monte Carlo temperature scan with the model's ground state and spin waves (8 spins and 664 couplings per cell, supercells of some thousands of spins): 46 s on 16 vCPUs (AMD EPYC).", "Together these used 16 vCPU-hours."]}}